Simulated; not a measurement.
{"formula": "Ag2MgSnTe4", "space_group": "I-42m", "property": "lattice thermal conductivity", "of": {"temperature_K": 600}, "method": {"name": "the phonons' Boltzmann equation with three-phonon, four-phonon and isotope scattering, and wave-like tunnelling between branches, on forces from r²SCAN+rVV10", "program": "The DFT code, phono3py 4.13 and FourPhonon 1.3, with our own scripts for the force constants", "known_error": "In our tests near 300 K, some in PBEsol, crystals that were too anharmonic for this method or had imaginary modes came out at 0.3 to 4 times the measured value."}, "notes": ["The crystal is taken as perfectly ordered, and any mixing of its elements on one kind of site, as in a solid solution, would usually lower the conductivity, and greatly if their masses differ widely.", "Wavevectors q are in the reciprocal axes of the conventional cell.", "The values leave out spin–orbit coupling.", "The remaining notes are on the crystal's structure and ground state.", "The ground state's two gaps alone don't show whether spin–orbit coupling has inverted the bands.", "r²SCAN+rVV10 puts Cu's and Ag's filled d levels too high, so such a compound's gap is typically 0.6 to 1.1 eV too narrow, and can close.", "With spin–orbit coupling a gap in r²SCAN+rVV10 is usually too narrow, unless the bands are inverted, so it needn't be nearer the real one than the gap without."], "caution": "Some of these results are doubtful; see the notes after them.", "values": {"conductivity_W_per_m_K": null}, "structure": {"cell": {"a": 6.396, "c": 12.93}, "sites": [["Ag", "4d", 0, 0.5, 0.25], ["Mg", "2a", 0, 0, 0], ["Sn", "2b", 0, 0, 0.5], ["Te", "8i", 0.2478, 0.2478, 0.3726]], "relaxed_in": "r²SCAN+rVV10", "starting_structure": "a calculated one, made by putting other elements into a structure from the Materials Project or the Crystallography Open Database and relaxing it with the learned potential PET-OMat"}, "ground_state": {"method": "r²SCAN+rVV10", "program": "dft", "energy_above_hull_meV_per_atom": 42, "magnetic_order": "none"}, "notes_on_the_results": {"notes": ["The conductivity isn't settled, since in displacements as large as thermal motion's at 600 K the cubic forces are 33.5% of the harmonic ones, and we trust force constants of the lattice at rest only up to 30%. The fitted force constants give no imaginary phonon.", "Its phonons' widths are on average 12.9% of their frequencies, where we trust this perturbation theory only up to 8%. Without four-phonon scattering, whose calculated rates are unsure once they are so high, the mean width would be 7.3%. The solution itself came to 0.47 W/(m K), as a mean over directions. That and the figures below may be far off, and count as no values. In our tests, crystals that were too anharmonic mostly came out at 0.4 to 0.9 times their measured conductivities, but CuI at 4 times. The force constants were fitted to the forces in 140 randomly displaced supercells, with Born charges found by perturbation theory with r²SCAN.", "By direction, the solution came to 0.51 W/(m K) in the plane of a and b, and 0.41 along c.", "The heat capacity is 1.24 MJ/(m³ K). In displacements as large as classical thermal motion's, the cubic forces are 33% of the harmonic ones. The strongest bonds set that figure, which says little of a loosely held atom. Over all the modes, most of which carry little heat, the phonons' widths are on average 12.9% of their frequencies, and would be 7.3% without four-phonon scattering. Four-phonon collisions make 47% of the scattering of those that carry the heat.", "Half of the heat is carried by phonons below 21 cm⁻¹, and nine tenths below 69, in a spectrum that reaches 260 and whose widest gap runs from 186 to 228. Half is carried by free paths of over 7.8 nm, in modes that hold 0.81% of the heat capacity. Half is carried by phonons that are faster than 1.3 km/s, and half by those that live longer than 4.9 ps. These medians follow whichever modes still carry the heat, so more scattering can raise them.", "By frequency, in steps of 10 cm⁻¹ from zero, the shares of the heat are 17, 30, 15, 11, 7, 6, 4, 4 and 2%, with 4% above 90. By branch, counted from the lowest at each wavevector, the first 6 carry 23, 25, 15, 4, 5 and 6%, and the other 18 together 22%.", "These are the 8 modes with the largest shares of the heat on this mesh of 1,210 wavevectors, each with its number of equivalent wavevectors, its frequency, speed and lifetime, and their joint share: branch 2 at q = (1/11, 0, 0), ×4, 8 cm⁻¹, 1.7 km/s, 60 ps, 4.7%; branch 3 at q = (1/11, 0, 0), ×4, 14 cm⁻¹, 3.0 km/s, 18 ps, 4.2%; branch 1 at q = (1/11, 0, 0), ×4, 8 cm⁻¹, 1.6 km/s, 58 ps, 3.8%; branch 1 at q = (1/11, 0, 1/5), ×8, 8 cm⁻¹, 1.1 km/s, 58 ps, 3.5%; branch 3 at q = (0, 0, 1/5), ×2, 16 cm⁻¹, 3.1 km/s, 20 ps, 3.0%; branch 2 at q = (1/11, 0, 1/5), ×8, 13 cm⁻¹, 1.6 km/s, 21 ps, 2.6%; branch 2 at q = (1/11, 1/11, 1/5), ×8, 11 cm⁻¹, 1.2 km/s, 35 ps, 2.4%; branch 2 at q = (1/11, 1/11, 0), ×4, 13 cm⁻¹, 1.8 km/s, 29 ps, 2.3%. The modes nearest Γ also stand for the longer waves that the mesh misses, so their shares, and those of the lowest frequencies, depend on the mesh. The four-phonon rates are sampled at random, so the lifetime and share of a mode that is scattered mostly that way can be far off.", "It would be 77% higher without four-phonon scattering, the same with one isotope of each element, and 1% lower by relaxation times, which treat every collision as resisting the flow. Tunnelling between modes gives 29% of it, or 0.14 W/(m K), which is left out of the shares of the heat above. Our own correction for the longest sound waves, which phono3py's mesh samples poorly, gives 10% of the conductivity. In grains of 100 nm, whose walls scatter every phonon, it is 0.41 W/(m K), or 87% as much. Of the heat in those grains, tunnelling aside, half is carried below 27 cm⁻¹ and nine tenths below 74, and the lowest three branches carry 55%. With the bulk crystal's tunnelling, the conductivity within such a grain is 0.44 W/(m K) along a, 0.44 along b and 0.34 along c. Tunnelling isn't calculated again for the mean values without four-phonon scattering, with one isotope of each element and in grains, but is held at 0.14 W/(m K).", "By the fitted force constants, the lowest optical mode at Γ is 28 cm⁻¹, moving the atoms mostly perpendicular to c, with 52% of its kinetic energy on Te, 31% on Ag and 12% on Sn; and the lowest mode of the waves that double the cell, at the zone-boundary point q = (0, 0, 1), is 17 cm⁻¹, with 63% of its kinetic energy on Ag and 37% on Te. Under 40 cm⁻¹ the fit can be off by tens of cm⁻¹, and can hide a weak instability.", "At 600 K its phonons are strongly damped. Heat then also shifts their frequencies, which is left out, and can change the value by a third or more.", "A separate calculation of its harmonic spectrum, by frozen waves, found no imaginary mode at its own wavevectors.", "The remaining notes are on the crystal's structure and ground state.", "Another structure of this formula, one from Alexandria in space group I-4, lies 8 meV per atom below the crystal."]}, "run_times": {"this_property": ["Drawing of randomly displaced supercells: 2 s on 4 vCPUs (AMD EPYC).", "r²SCAN+rVV10 single point, 144 runs: from 13 s (24 atoms, 16 k-points) to 1.8 min (40 atoms, 32 k-points) on 16 vCPUs, summing to 73 min.", "r²SCAN DFPT permittivity and Born charges with their ground state (8 atoms, 147 k-points, further k-points of its own for the field's response): 4.0 min on 4 vCPUs (Intel Xeon Platinum 8375C).", "phono3py and FourPhonon, phonon Boltzmann transport with three-phonon scattering and randomly sampled four-phonon processes, after a fit of force constants to given forces (8 atoms, 1,210 three-phonon q-points): 3.6 min on 16 vCPUs (AMD EPYC).", "Together these used 21 vCPU-hours."]}}